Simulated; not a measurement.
{"formula": "Co4ZnGa11", "space_group": "P2/m", "property": "orbital make-up of the electronic states", "method": {"name": "r²SCAN, with Löwdin's projections of the states", "program": "our DFT code", "known_error": "In our tests on 61 crystals, our DFT code and VASP agreed within 0.05 eV on a centre and 1 point on a share nine times in ten, but another choice of orbitals often changes a share by 10 to 60% of itself, and typically moves a centre by 0.1 eV, or by 0.3 for an early metal's d and 0.7 for a metal's p."}, "notes": ["Our DFT code projects the states on free atoms' orbitals, made orthogonal by Löwdin's method, and our own script averages over energy, so counts and shares are approximate.", "A shell's centre is the mean energy of the middle 80% of its filled states, over all its element's atoms, and its marks are the means around their 10% and 90% points. Its count includes its share of the bonds, so a formally empty shell has one too.", "In our tests against measurement (in arXiv:1505.05245 and arXiv:2007.11150), r²SCAN put the d states of Zn and Cd 1.6 to 3.2 eV too high.", "Energies are from the Fermi level, and states are counted down to −12 eV, or −17 for Zn 3d, Ga 4s and Ga 4p. A shell may have gaps between its marks, so its centre is a mean and needn't be a level. Weight in a distant band can pull a mark far out, and the centre too.", "Densities of states are of both spins, and are converged to about 5%, except beside narrow peaks and in dips. Those at the Fermi level are averaged over about 0.1 eV, so beside a steep edge they take in its tail.", "The rest of the states lies in shells that aren't named, such as most elements' outer s, or in no orbital, as between the atoms. Most metals' empty p shells aren't projected on, so their neighbours' counts and shares take in part of that weight."], "values": {"filled_shells": {"Co 3d": {"electrons_per_atom": 8.0, "centre_eV": -2.17, "lower_mark_eV": -3.9, "upper_mark_eV": -1.0}, "Zn 3d": {"electrons_per_atom": 9.9, "centre_eV": -7.76, "lower_mark_eV": -8.1, "upper_mark_eV": -7.2}, "Ga 4s": {"electrons_per_atom": 1.1, "centre_eV": -6.63, "lower_mark_eV": -10.3, "upper_mark_eV": -2.9}, "Ga 4p": {"electrons_per_atom": 2.1, "centre_eV": -4.25, "lower_mark_eV": -9.1, "upper_mark_eV": -1.2}}, "states_at_the_fermi_level_per_eV_per_atom": 0.35, "mean_states_per_eV_per_atom_in_ranges_from_the_fermi_level": {"−1.5 to 0 eV": 0.46, "−0.3 to 0 eV": 0.54, "0 to 0.3 eV": 0.24, "0 to 1.5 eV": 0.37}, "shares_at_the_fermi_level_percent": {"Co 3d": 53, "Ga 4p": 39, "Ga 4s": 6, "the rest": 2}, "states_at_the_fermi_level_per_eV_per_atom_of_its_element": {"Co 3d": 0.75, "Zn 3d": 0.008, "Ga 4s": 0.029, "Ga 4p": 0.2}}, "structure": {"cell": {"a": 6.18, "b": 6.32, "c": 6.237, "beta": 90.1}, "sites": [["Co", "2m", 0.1585, 0, 0.6478], ["Co", "2n", 0.3443, 0.5, 0.1569], ["Zn", "1a", 0, 0, 0], ["Ga", "1b", 0, 0.5, 0], ["Ga", "1g", 0.5, 0, 0.5], ["Ga", "1h", 0.5, 0.5, 0.5], ["Ga", "4o", 0.1497, 0.2357, 0.3391], ["Ga", "4o", 0.346, 0.254, 0.8506]], "relaxed_in": "r²SCAN", "starting_structure": "a calculated one from the Materials Project"}, "ground_state": {"method": "r²SCAN", "program": "our DFT code", "energy_above_hull_meV_per_atom": 0, "magnetic_order": "none"}, "notes_on_the_results": {"notes": ["Within 1.5 eV of the Fermi level the density of states, per eV and atom and averaged over about 0.1 eV, is highest (1.17) at −1.25 eV. It stays above half of that from −1.43 to −1.02 eV. Within 1.5 eV of the Fermi level it is lowest (0.013) at −0.55 eV."]}, "run_times": {"this_property": ["Our DFT code, r²SCAN single point with density of states (16 atoms, 6×6×6 k-mesh, 11×11×11 k-mesh for the density of states): 78 s on 16 vCPUs (AMD EPYC)."]}}